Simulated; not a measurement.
{"formula": "RbRe3Br10", "space_group": "C2/m", "property": "Bader charges", "method": {"name": "r²SCAN+rVV10, with Bader's analysis of the density", "program": "our DFT code", "known_error": "In our tests on over 100 crystals, our DFT code's and VASP's mean charges of an element differed by 0.01 e in the median, and by about 0.3 e at most, in perchlorates, where our DFT code's match a calculation with all the electrons."}, "notes": ["Sites are numbered by element in the order of the structure's list, and are given only where an element's atoms differ by 0.05 e or more.", "A Bader charge is not an oxidation state: in a salt it's usually smaller, and in an alloy it also counts how the atoms share the space.", "Our own script averages the atoms' charges, and gives any maximum of the density on a bond between two like atoms of a non-metal or metalloid to those atoms.", "The values leave out spin–orbit coupling."], "caution": "The crystal's structure or ground state is in some doubt; see the notes after the results.", "structure": {"cell": {"a": 14.576, "b": 10.967, "c": 10.185, "beta": 92.38}, "sites": [["Rb", "4g", 0, 0.2139, 0], ["Re", "4i", 0.2363, 0, 0.8147], ["Re", "8j", 0.2016, 0.3899, 0.3702], ["Br", "4i", 0.071, 0, 0.7447], ["Br", "4i", 0.1579, 0, 0.053], ["Br", "4i", 0.3588, 0, 0.4311], ["Br", "4i", 0.3732, 0, 0.9685], ["Br", "8j", 0.0446, 0.3442, 0.2952], ["Br", "8j", 0.1572, 0.1611, 0.4949], ["Br", "8j", 0.2361, 0.2331, 0.8197]], "relaxed_in": "r²SCAN+rVV10", "starting_structure": "a calculated one from the Materials Project"}, "values": {"mean_charges_e": {"Rb": 0.85, "Re": 1.06, "Br": -0.4}, "charges_of_unlike_sites_e": {"Re1": 1.11, "Re2": 1.04, "Br1": -0.42, "Br2": -0.6, "Br3": -0.34, "Br4": -0.44, "Br5": -0.39, "Br6": -0.37, "Br7": -0.36}, "mean_basin_volumes_Å3": {"Rb": 27.5, "Re": 14.6, "Br": 33.4}}, "ground_state": {"method": "r²SCAN+rVV10", "program": "our DFT code", "energy_above_hull_meV_per_atom": 18, "magnetic_order": "none"}, "notes_on_the_results": {"notes": ["The remaining notes are on the crystal's structure and ground state.", "At its size, the gap in r²SCAN+rVV10 is typically 20 to 40% too narrow, by our tests, and can be under half the real one."]}, "run_times": {"this_property": ["Our DFT code, r²SCAN+rVV10 single point with Bader charges (28 atoms, 48 k-points): 35 s on 16 vCPUs (AMD EPYC)."]}}